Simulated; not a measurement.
{"formula": "TiAu4", "space_group": "I4/m", "property": "phonon-limited electrical resistivity", "method": {"name": "An attempt at harmonic phonons and their coupling to each spin's electrons by linear response in PBEsol, without spin–orbit coupling", "program": "dft", "known_error": "It leaves out magnons and disorder of the spins, and in our tests it gave 0.24 to 0.79 times the measured resistivities of seven magnets that are ordered at 300 K, and Fe's current a polarisation of 21%, against 77% measured in a film (arXiv:2412.20531)."}, "notes": ["It's in PBEsol since the DFT code's linear response in r²SCAN doesn't take magnets."], "caution": "The crystal's structure or ground state is in some doubt; see the notes after the results.", "values": {"resistivity_300K_microohm_cm": null}, "structure": {"cell": {"a": 6.51, "c": 4.008}, "sites": [["Ti", "2a", 0, 0, 0], ["Au", "8h", 0.206, 0.3947, 0]], "relaxed_in": "r²SCAN", "starting_structure": "a calculated one from the Materials Project"}, "ground_state": {"method": "r²SCAN", "program": "dft", "energy_above_hull_meV_per_atom": 0, "magnetic_order": "antiferromagnetic"}, "notes_on_the_results": {"notes": ["No value is given. PBEsol loses its moments, so the response would be of another state than the ground state's. Either state may be the real one.", "The remaining notes are on the crystal's structure and ground state.", "Learned potentials relaxed some other structures of this formula and put them higher, and DFT didn't calculate them, so one may still be lower.", "Only some starts reach its moments, and DFT often gives such a metal moments that the real one lacks, so this one's may not be real."]}, "run_times": {"this_property": ["PBEsol single point, 3 runs (10 atoms): from 10 s (54 k-points, spin-polarised) to 25 s (512 k-points, spin-polarised) on 4 vCPUs (AMD EPYC), summing to 48 s.", "PBEsol relaxation (10 atoms, 216 k-points, 6 steps): 20 s on 4 vCPUs (AMD EPYC).", "Together these used 4.5 vCPU-minutes."]}}